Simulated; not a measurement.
{"formula": "CaY5In6", "space_group": "Immm", "property": "relaxed structure and formation energy", "method": {"name": "r²SCAN", "program": "dft", "known_error": "On alloys and other crystals with few anions or none in our tests, it missed measured formation enthalpies by 0.05 eV per atom and volumes by 1.5% on average. Its competing phases and elements may have used any of our builds. Put on one zero, their energies agreed within 0.13 meV per atom in nine of ten, but about one magnetic run in fifty ended in another state."}, "notes": ["A learned potential took the relaxation's first steps, and DFT finished it. No distortion of lower symmetry was looked for, except any that an order of spins or orbitals brings, so the crystal may be unstable against one.", "The hull is built from a list of measured and predicted phases of these elements, in the same method. Most of those were relaxed by a learned potential and then loosely by DFT, which in a few left the potential's cell as it was.", "In our tests the cohesive energies of 22 transition metals missed by 0.4 eV per atom on average, and a compound carries its elements' errors in proportion.", "The states at the Fermi level are averaged over about 0.1 eV.", "A label such as Y1 counts that element's sites, in the structure's order.", "The formation energy is relative to fcc Ca, hcp Y (ferromagnetic in r²SCAN, unlike the real metal; the moments lower that metal by about 40 meV per Y atom) and tetragonal In.", "Our list of phases has no other structure of this formula, so none was compared."], "values": {"formation_energy_eV_per_atom": -0.6, "energy_above_hull_meV_per_atom": 15, "cohesive_energy_eV_per_atom": 3.69, "band_gap_eV": 0.0, "states_at_fermi_level_per_eV_per_atom": 0.46, "unenhanced_sommerfeld_coefficient_mJ_per_K2_per_mol_of_atoms": 1.09, "density_g_per_cm3": 6.09, "volume_Å3_per_atom": 26.68, "magnetic_order": "none", "dimensions_of_bonding": 3, "is_polar": false, "nearest_neighbours_Å": {"Y–In": 3.23, "Ca–In": 3.29}, "neighbours": {"Ca": "8 In (4 at 3.29 and 4 at 3.30 Å) and 6 Y (4 at 3.71 and 2 at 3.78 Å)", "Y1": "8 In (4 at 3.23 and 4 at 3.26 Å), 2 Ca at 3.78 Å and 4 Y at 3.78 Å", "Y2": "8 In (6 at 3.24 and 2 at 3.26 Å) and 6 Y (4 at 3.78 and 2 at 3.79 Å)", "Y3": "8 In (2 at 3.23, 4 at 3.28 and 2 at 3.29 Å), 2 Ca at 3.71 Å and 4 Y (2 at 3.78 and 2 at 3.79 Å)", "In1": "6 Y (4 at 3.23 and 2 at 3.26 Å), 2 Ca at 3.29 Å and 6 In (1 at 3.67, 4 at 3.77 and 1 at 3.88 Å)", "In2": "7 Y at 3.24 to 3.29 Å, 1 Ca at 3.30 Å and 6 In at 3.72 to 3.83 Å"}, "lowest_mixture_of_other_formulas": [{"formula": "YIn", "space_group": "Cmcm", "share_of_atoms": 0.833, "formation_energy_eV_per_atom": -0.621, "structure_is_by_analogy": true}, {"formula": "CaIn", "space_group": "I4/mmm", "share_of_atoms": 0.167, "formation_energy_eV_per_atom": -0.586, "structure_is_from": "the Materials Project"}], "energy_above_that_mixture_meV_per_atom": 15}, "structure": {"cell": {"a": 5.312, "b": 7.552, "c": 15.962}, "sites": [["Ca", "2a", 0, 0, 0], ["Y", "2d", 0.5, 0, 0.5], ["Y", "4i", 0, 0, 0.3315], ["Y", "4j", 0.5, 0, 0.162], ["In", "4h", 0, 0.243, 0.5], ["In", "8l", 0, 0.2535, 0.168]], "relaxed_in": "r²SCAN", "before_relaxation": {"source": "a calculated one from the Alexandria database", "space_group": "Immm", "cell": {"a": 5.336, "b": 7.556, "c": 16.022}, "sites": [["Ca", "2a", 0, 0, 0], ["Y", "2d", 0.5, 0, 0.5], ["Y", "4i", 0, 0, 0.332], ["Y", "4j", 0.5, 0, 0.163], ["In", "4h", 0, 0.2447, 0.5], ["In", "8l", 0, 0.2527, 0.1676]]}}, "notes_on_the_results": {"notes": ["The YIn in the mixture lies 17 meV per atom below a measured form, which is in space group Pm-3m (COD 1539397).", "The relaxed crystal is itself among the listed phases, one from Alexandria.", "No lower state came from starting with parallel or opposed spins."]}, "run_times": {"relaxation_and_ground_state": ["The learned potential PET-MAD, first guess at the structure, which DFT may not use (12 atoms): 13 s on 4 vCPUs (AMD EPYC).", "r²SCAN single point, 10 runs (12 atoms): from 11 s (120 k-points, light settings) to 43 s (120 k-points, spin-polarised, light settings) on 4 vCPUs (AMD EPYC), summing to 4.6 min.", "r²SCAN single point (12 atoms, 320 k-points): 11 s on 16 vCPUs (AMD EPYC).", "r²SCAN relaxation (12 atoms, 135 k-points, 5 steps): 14 s on 16 vCPUs (AMD EPYC).", "r²SCAN single point with band energies (12 atoms, 144 k-points, bands at 136 k-points): 15 s on 16 vCPUs (AMD EPYC).", "Together these used 30 vCPU-minutes."]}}